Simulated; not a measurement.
{"formula": "Co3InN", "space_group": "Pm-3m", "property": "optical response and colour of a metal", "method": {"name": "r²SCAN", "program": "dft", "known_error": "In our tests on 21 metals, its reflectance near 633 nm missed the measured one by 4 percentage points in the median, but by 19 to 28 in copper, TiN and AuAl₂, and in an earlier test by 38 in VN."}, "notes": ["The spectrum is that of independent particles, without local fields or spin–orbit coupling. The free electrons' damping isn't calculated, but taken as 0.1 eV. The transitions between bands are smeared by 0.1 eV, and their lifetimes, which would smooth peaks and dips, are left out.", "A reflectance is a flat surface's at normal incidence, and the colour is that of its mirror reflection in daylight. They and ε are means over polarisations. The film is free-standing and has that mean ε, and the sunlight is AM1.5G. The sphere is far smaller than the wavelength, and a value for a range is a mean over photon energy. The dip is the lowest clear local minimum from 390 to 750 nm, and its place is only rough.", "These are the figures of the magnetic order that is given, and can change much with that order. The plasma energy and colour can be far off if the moments are false.", "The lowest plasmon is taken as the first energy at which ε₁ rises through zero with an ε₂ under 2, or under 5 if that zero is sharp. The strongest peak of energy loss can lie far higher. Over 8 eV ε₁ often grazes zero, so the plasmon can be many eV wide, and another zero could have counted. Its energy hasn't been tested against measurement.", "The remaining notes are on the crystal's structure and ground state.", "r²SCAN can give a metal moments that are too large, or that the real one lacks, and can choose the wrong order.", "r²SCAN puts the magnetic metals Cr, Fe and Co too low in energy beside many of their compounds, so this crystal's energy above the hull may be too high."], "values": {"unscreened_plasma_energy_of_free_electrons_eV": 2.87, "lowest_plasmon_eV": 15.07, "interband_onset_eV": null, "reflectance_percent": {"450 nm": 41, "550 nm": 47, "633 nm": 51, "650 nm": 51}, "permittivity_at_633_nm": {"ε1": 3.7, "ε2": 20}, "dip_in_reflectance": {"wavelength_nm": 400, "reflectance_percent": 37}, "interband_ε2": {"0.5 eV": 26, "0.75 eV": 13, "1 eV": 12, "1.25 eV": 26, "1.5 eV": 24, "2 eV": 19, "3 eV": 10, "5 eV": 17}, "colour_CIELAB": {"L*": 74, "a*": 3, "b*": 8, "C*": 8}, "sunlight_absorbed_by_an_opaque_piece_percent": 52, "daylight_through_a_10_nm_film_percent": 29, "absorption_of_a_small_sphere_in_water_um2_per_um3": {"400 to 700 nm": 15, "700 to 1350 nm": 4.0}, "mean_interband_ε2_from_800_to_2500_nm": 19}, "structure": {"cell": {"a": 3.821}, "sites": [["Co", "3c", 0, 0.5, 0.5], ["In", "1a", 0, 0, 0], ["N", "1b", 0.5, 0.5, 0.5]], "relaxed_in": "r²SCAN", "starting_structure": "a calculated one from the Materials Project"}, "ground_state": {"method": "r²SCAN", "program": "dft", "energy_above_hull_meV_per_atom": 41, "magnetic_order": "ferromagnetic"}, "notes_on_the_results": {"notes": ["The mean ε₁ first rises through zero at 0.67 eV, but with an ε₂ of 18 that is too damped to count as a plasmon. The lowest zero that is sharp, or has little loss, is the plasmon at 15.07 eV.", "Up to 8 eV, the mean ε₂ of the transitions between bands has local peaks of 29 at 1.4 eV and 17 at 5.0 eV. It is already over 1 at 0.3 eV, the lowest energy that is looked at, so no onset is given. A clear window, in which it stays under 1 just above the plasmon, is looked for only where the plasmon lies under 5 eV.", "Between 0.5 and 5 eV, a small sphere of it in water absorbs with its most prominent peak at 2.47 eV, where its cross-section for each volume is 18 μm² per μm³ and ε is 2.8 + 11i. By 5 eV that cross-section has risen further, to 30. The sphere's plasmon needs ε₁ near −3.5 and a small ε₂."]}, "run_times": {"this_property": ["r²SCAN single point with independent-particle optics (5 atoms, 1,458 k-points, 35 empty bands, spin-polarised): 4.0 min on 4 vCPUs (AMD EPYC)."]}}